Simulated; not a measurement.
{"title": "Selective deposition: the packing of a layer of PhCOOH [benzoic acid] on bare TiN(100)", "series": [{"series": "Selective deposition: a layer of PhCOOH [benzoic acid] on each surface", "what_changes": "the surface"}, {"series": "Selective deposition: a layer of each inhibitor on bare TiN(100)", "what_changes": "the inhibitor"}], "layer": "a layer of C₇H₅O₂ from PhCOOH, held by O–Ti bonds", "equation": "PhCOOH → C₇H₅O₂* + ½ H₂", "notation": "A star marks what is bound to the surface.", "method": {"slab": "The slab was cut from the bulk crystal, with 4 atomic layers. The lowest 2 are held at the bulk's places. Its pattern was then repeated in a wider cell. For this record DFT relaxed all but the 80 held atoms of the slab's 160 (Ti₈₀N₈₀), in a periodic cell of 13.36 by 13.36 Å at 90° (1.78 nm²) that is 27.5 Å high.", "dft": "Plane-wave PAW DFT, with a cutoff of 540 eV (around which the plane waves fade out), a 2×2 mesh of k-points shifted from Γ by 0.5 and 0.5 of a step, Gaussian smearing of 0.2 eV and a dipole correction. Each gas is one molecule in a box, at the same cutoff. Structures were converged on r²SCAN+rVV10's own forces, nearly always to 0.04 eV/Å, and to 0.1 unless a doubt says otherwise, by our optimiser, in which a learned potential only chooses the next point. Each energy is then a single point with a search for lower electronic states, magnetic ones included. The values in optB88-vdW, rev-vdW-DF2 and RPBE are such single points on r²SCAN+rVV10's structures, and not those methods' own minima or saddles. RPBE has no dispersion term, so can put a state that dispersion binds, as it does a large adsorbed molecule, far too high.", "form": "Its form is the product of a first reaction on the clean face: scission of its O–H bond at the face's N. Our rule on r²SCAN+rVV10's rates picked it as the likeliest to last, of the forms that were calculated. The hydrogen that it leaves on the face is taken to go as H₂, with no barrier calculated. The fragment may well go on to lose more, which this layer leaves out.", "search": "Molecules were added one at a time, from 1077 starts in all, which the potential PET-MAD (PET-MAD-S 1.6, learned from r²SCAN without spin), with D3(BJ) added, relaxed and ranked. The molecules could change their sites, and evenly spaced starts were tried too. The best were also annealed from 450 K with a second learned potential. At each listed coverage DFT took a few steps from the best few of each search, and relaxed the lowest. A lower packing may exist.", "lower_forms": "In r²SCAN+rVV10, the search for a precursor's reactions on this layer found the layer with a hole 0.10 eV lower. DFT relaxed each such form, in which molecules or protons have moved. The energies below are the lowest forms', but the structures, their other properties and the run times are the first search's. RPBE wasn't run on all those forms, so some energies lack it."}, "known_errors": ["This method's transition states missed our check against measurements: r²SCAN+rVV10 put 18 of 19, mostly of small molecules on silicon and metals, lower against the gas than experiments do, and was off by 0.38 eV on average (76% of their mean size, or 3.7 decades in a rate at 250 °C), and rev-vdW-DF2 by 0.30 eV (59%). A second check judged r²SCAN+rVV10's mean errors by pass marks that we fixed beforehand. Its measurements are mostly of small molecules, and its desorptions mostly of weakly bound ones, near 200 K. The 55 free-energy barriers to desorption from metals were 22% off, mostly too high, which passes, but is no better than guessing one value for all (rev-vdW-DF2 was 30% off, mostly too low, and misses). Without Au and Ag r²SCAN+rVV10's error is 32%, which would miss. The 31 on bare oxides and graphite were 18% off, which passes (rev-vdW-DF2 was 29% off, and misses). The 20 prefactors of desorption were 1.5 decades off, mostly too high, which only just passes, but is no better than guessing one value for all. The 16 free-energy barriers to a first reaction on metals were 26% off, mostly too low, which misses (rev-vdW-DF2 was 26% off, mostly too low, and misses). The 14 free-energy barriers to a layer's decomposition on metals were 51% off, mostly too high, which misses, and is no better than guessing one value for all (rev-vdW-DF2 was 50% off, and misses). The worst was four times too high, in a perfect layer that left its fragments no free site, and 3 more layers gave no value. The 10 chances that a precursor reacts at a collision were 4.2 decades off, too high in 8, which misses, and is no better than guessing one value for all (rev-vdW-DF2 was 4.0 decades off, too high in 8, and misses). About half of those references are our estimates from the dose that saturates a face, whereas the calculation is for its best site. The 12 chances that H₂ or CH₄ reacts at a collision with a metal were 1.6 decades off, too high in 12, which passes (rev-vdW-DF2 was 1.0 decades off, too high in 10, and passes). The 43 full layers' densities were 27% off, which misses. On metals the outcome was right for 42 of 43 molecules that react on heating, and 18 of 27 that leave whole, which misses. Another 5 of its slowest cases hadn't ended. No rate was checked for a precursor of Mo, Ru or Hf, on a native oxide, or for any precursor on a layer.", "Of 30 random early layers that were searched again, twice as hard and from another seed, 28 (nine on conductors) were compared in r²SCAN+rVV10, as the other two had since been given another form. The full layer's count changed in 10 (36%), by one molecule in seven and by two in three, so its density is rough. At the same coverage the mean energy of adding moved by 0.05 eV on average (4% of its mean size), either way. The first molecule's moved by over 0.1 eV in five, and by 0.69 eV (32%) at most.", "Every molecule takes one form, that of the first on the clean face, and counts only if it lies about as close to the face as that. Later reactions, such as further bonds to the face or cross-links, are left out, as are the barriers to adding each molecule. The cell holds a whole number of molecules, so the density comes in steps of 0.56 per nm². A real layer has disorder and gaps that so small a cell can't show.", "Energies are electronic ones, extrapolated to no smearing, with no zero-point, thermal or entropy terms and no spin–orbit coupling. They hold for this slab and coverage, and the slab's size wasn't varied for this case.", "These are calculated steps on ideal slabs, and no forecast of whether or where a film grows, even where the methods agree. A rule that we built on such steps called 22 of 50 published cases of selective deposition rightly (44%), where always saying “no selectivity” gets 25."], "doubts": ["Some of these results are doubtful; see the notes after them."], "coverages": {"about": "An energy of adding is the equation's, for each molecule that was added since the row before, and is negative where that is favourable. Heights are those of each molecule's top atom above the clean face's four highest heavy atoms. The hidden share and the widest opening (a circle's diameter) are of the molecules' van der Waals spheres, seen from straight above. The spacing is the mean distance to the nearest molecule's foot. Charges are Bader's, for each molecule's largest fragment. All but the energies are r²SCAN+rVV10's.", "in_order": [{"molecules": 0, "per_nm2": 0.0, "dipole_e_Å": -0.25, "work_function_eV": 2.81}, {"molecules": 1, "per_nm2": 0.6, "energy_of_adding_eV": {"r²SCAN+rVV10": -2.67, "rev-vdW-DF2": -2.25, "optB88-vdW": -2.5, "RPBE": -0.71}, "bonds_to_the_face": {"O–Ti": {"for_each_molecule": 2.0, "mean_Å": 2.11}}, "heights_Å": [3.5], "spacing_Å": 13.4, "hidden_share": 0.24, "widest_opening_Å": 10.5, "charge_e": -0.84, "dipole_e_Å": -0.45, "work_function_eV": 3.0}, {"molecules": 2, "per_nm2": 1.1, "bonds_to_the_face": {"O–Ti": {"for_each_molecule": 2.0, "mean_Å": 2.07}}, "heights_Å": [7.9, 7.9], "spacing_Å": 3.1, "hidden_share": 0.23, "widest_opening_Å": 10.9, "charge_e": -0.75, "dipole_e_Å": -0.24, "work_function_eV": 2.78}, {"molecules": 3, "per_nm2": 1.7, "bonds_to_the_face": {"O–Ti": {"for_each_molecule": 2.0, "mean_Å": 2.07}}, "heights_Å": [7.9, 7.9, 8.0], "spacing_Å": 4.4, "hidden_share": 0.33, "widest_opening_Å": 8.3, "charge_e": -0.74, "dipole_e_Å": -0.24, "work_function_eV": 2.77}, {"molecules": 4, "per_nm2": 2.2, "bonds_to_the_face": {"O–Ti": {"for_each_molecule": 2.0, "mean_Å": 2.06}}, "heights_Å": [7.9, 7.9, 7.9, 8.0], "spacing_Å": 4.5, "hidden_share": 0.45, "widest_opening_Å": 7.7, "charge_e": -0.74, "dipole_e_Å": -0.24, "work_function_eV": 2.76}, {"molecules": 6, "per_nm2": 3.4, "bonds_to_the_face": {"O–Ti": {"for_each_molecule": 2.0, "mean_Å": 2.06}}, "heights_Å": [7.8, 7.9, 7.9, 7.9, 7.9, 7.9], "spacing_Å": 4.2, "hidden_share": 0.71, "widest_opening_Å": 5.1, "charge_e": -0.72, "dipole_e_Å": -0.19, "work_function_eV": 2.7}, {"molecules": 7, "per_nm2": 3.9, "bonds_to_the_face": {"O–Ti": {"for_each_molecule": 2.0, "mean_Å": 2.06}}, "heights_Å": [7.8, 7.9, 7.9, 7.9, 7.9, 7.9, 7.9], "spacing_Å": 4.2, "hidden_share": 0.82, "widest_opening_Å": 2.4, "charge_e": -0.72, "dipole_e_Å": -0.18, "work_function_eV": 2.68}, {"molecules": 8, "per_nm2": 4.5, "bonds_to_the_face": {"O–Ti": {"for_each_molecule": 2.0, "mean_Å": 2.05}}, "heights_Å": [7.8, 7.9, 7.9, 7.9, 7.9, 7.9, 7.9, 7.9], "spacing_Å": 4.2, "hidden_share": 0.91, "widest_opening_Å": 1.7, "charge_e": -0.71, "dipole_e_Å": -0.17, "work_function_eV": 2.67}, {"molecules": 9, "per_nm2": 5.0, "bonds_to_the_face": {"O–Ti": {"for_each_molecule": 2.0, "mean_Å": 2.05}}, "heights_Å": [7.6, 7.7, 7.8, 7.9, 7.9, 7.9, 7.9, 7.9, 7.9], "spacing_Å": 3.9, "hidden_share": 0.97, "widest_opening_Å": 0.9, "charge_e": -0.7, "dipole_e_Å": -0.13, "work_function_eV": 2.62}, {"molecules": 10, "per_nm2": 5.6, "is": "the full layer", "bonds_to_the_face": {"O–Ti": {"for_each_molecule": 2.0, "mean_Å": 2.05}}, "heights_Å": [7.9, 7.9, 7.9, 7.9, 7.9, 7.9, 7.9, 7.9, 7.9, 7.9], "spacing_Å": 3.6, "hidden_share": 0.98, "widest_opening_Å": 0.6, "charge_e": -0.7, "dipole_e_Å": -0.09, "work_function_eV": 2.56}, {"molecules": 11, "per_nm2": 6.2, "is": "one more than the full layer", "bonds_to_the_face": {"O–Ti": {"for_each_molecule": 1.8, "mean_Å": 2.03}}, "heights_Å": [7.7, 7.8, 7.8, 7.8, 7.9, 7.9, 7.9, 7.9, 8.0, 8.0, 8.3], "spacing_Å": 3.4, "hidden_share": 1.0, "widest_opening_Å": 0.2, "charge_e": -0.68, "dipole_e_Å": -0.3, "work_function_eV": 2.78}]}, "full_layer": {"criterion": "By our own criterion the layer is full once further molecules would each gain over 1.8 eV less than the first, on average. That is, roughly and within bounds of our own, how much more weakly a molecule could bind and still be taken up and stay at 200 °C.", "molecules": 10, "per_nm2": 5.6, "count_by_each_method_among_the_listed_coverages": {"r²SCAN+rVV10": 10, "rev-vdW-DF2": 10, "optB88-vdW": 10, "RPBE": 8}}, "values": [{"quantity": "the energy of adding the first molecule", "eV": {"r²SCAN+rVV10": -2.67, "rev-vdW-DF2": -2.25, "optB88-vdW": -2.5, "RPBE": -0.71}, "agreement": "The slab's 3 methods with dispersion agree on the sign, and span 0.42 eV, or 16% of r²SCAN+rVV10's value. RPBE, without dispersion, has the same sign as r²SCAN+rVV10."}, {"quantity": "the mean energy of adding a molecule, up to the full layer", "eV": {"r²SCAN+rVV10": -2.64, "rev-vdW-DF2": -2.28, "optB88-vdW": -2.62, "RPBE": -0.52}, "agreement": "The slab's 3 methods with dispersion agree on the sign, and span 0.36 eV, or 14% of r²SCAN+rVV10's value. RPBE, without dispersion, has the same sign as r²SCAN+rVV10."}], "notes": ["On a 3×3 mesh of k-points, r²SCAN+rVV10 moves the first molecule's energy by -0.06 eV (2%).", "On a 3×3 mesh of k-points, r²SCAN+rVV10 moves the full layer's mean energy by -0.02 eV (1%).", "optB88-vdW's values are less sure, since the program warned of the cell with 2 molecules, the cell with 3 molecules, the cell with 4 molecules, the cell with 6 molecules, the cell with 7 molecules, the cell with 8 molecules, the cell with 9 molecules, the cell with 10 molecules, the cell with 11 molecules and the layer with a hole (density in vacuum).", "rev-vdW-DF2's values are less sure, since the program warned of the cell with 2 molecules, the cell with 3 molecules, the cell with 4 molecules, the cell with 6 molecules, the cell with 7 molecules, the cell with 8 molecules, the cell with 9 molecules, the cell with 10 molecules, the cell with 11 molecules and the layer with a hole (density in vacuum).", "RPBE's values are less sure, since the program warned of the cell with 2 molecules, the cell with 3 molecules, the cell with 4 molecules, the cell with 6 molecules, the cell with 7 molecules, the cell with 8 molecules, the cell with 9 molecules, the cell with 10 molecules, the cell with 11 molecules and the layer with a hole (density in vacuum)."], "structure": {"about": "The full layer as r²SCAN+rVV10 relaxed it, in Å, without the hydrogens on carbon. The vacuum lies along +z.", "cell_in_the_plane": [[13.36, 0.0], [0.0, 13.36]], "molecules": ["O 5.48 2.38 14.38; C 5.94 1.36 14.98; O 6.44 0.34 14.42; C 5.91 1.39 16.46; C 5.76 2.60 17.14; C 5.77 2.63 18.52; C 5.86 1.45 19.25; C 5.98 0.24 18.58; C 6.03 0.22 17.19", "O 6.88 6.33 14.42; C 7.42 5.33 14.97; O 7.92 4.33 14.37; C 7.49 5.30 16.46; C 6.66 6.12 17.22; C 6.72 6.06 18.61; C 7.64 5.23 19.23; C 8.48 4.43 18.47; C 8.39 4.44 17.09", "O 5.73 9.49 14.40; C 6.72 10.05 14.96; O 7.70 10.58 14.35; C 6.74 10.11 16.44; C 5.81 9.40 17.18; C 5.82 9.46 18.56; C 6.77 10.23 19.21; C 7.71 10.94 18.48; C 7.71 10.88 17.09", "O 11.58 9.24 14.45; C 10.52 8.78 14.98; O 9.59 8.21 14.33; C 10.34 8.85 16.45; C 11.30 9.43 17.27; C 11.12 9.45 18.64; C 10.00 8.88 19.21; C 9.05 8.28 18.40; C 9.21 8.26 17.02", "O -1.12 2.78 14.29; C -0.17 3.31 14.95; O 0.87 3.81 14.43; C -0.36 3.32 16.42; C 0.63 3.83 17.25; C 0.47 3.81 18.62; C -0.68 3.28 19.18; C -1.68 2.79 18.35; C -1.53 2.81 16.97", "O 10.52 -0.96 14.41; C 9.99 0.05 14.97; O 9.50 1.05 14.37; C 9.93 0.07 16.45; C 10.71 -0.80 17.21; C 10.67 -0.74 18.59; C 9.83 0.15 19.23; C 9.03 1.00 18.48; C 9.10 0.98 17.10", "O 2.89 7.63 14.46; C 3.36 6.58 14.98; O 3.83 5.59 14.35; C 3.38 6.44 16.46; C 3.23 7.54 17.30; C 3.27 7.37 18.68; C 3.41 6.10 19.22; C 3.53 5.00 18.39; C 3.54 5.17 17.01", "O 13.15 6.60 14.29; C 12.16 6.18 14.96; O 11.14 5.62 14.45; C 12.27 6.36 16.42; C 13.40 6.97 16.97; C 13.50 7.11 18.34; C 12.50 6.65 19.17; C 11.36 6.07 18.63; C 11.26 5.92 17.26", "O 3.62 11.76 14.45; C 2.61 11.18 14.96; O 1.62 10.74 14.31; C 2.50 11.01 16.43; C 3.43 11.56 17.30; C 3.27 11.43 18.67; C 2.17 10.74 19.17; C 1.24 10.18 18.30; C 1.41 10.31 16.94", "O 2.42 1.19 14.32; C 1.44 0.70 14.95; O 0.41 0.19 14.40; C 1.52 0.73 16.42; C 2.58 1.38 17.04; C 2.65 1.41 18.43; C 1.66 0.81 19.19; C 0.59 0.18 18.57; C 0.52 0.14 17.19"], "atoms_of_the_face_that_they_are_bonded_to": "Ti 0.02 0.00 12.38; Ti 2.68 1.34 12.34; Ti 11.99 9.36 12.40; Ti 1.32 10.66 12.35; Ti 3.98 12.00 12.39; Ti 6.65 0.01 12.38; Ti 9.34 1.34 12.36; Ti 0.02 6.70 12.33; Ti 2.70 8.00 12.39; Ti 5.37 9.34 12.38; Ti 8.01 10.71 12.36; Ti 10.69 12.05 12.38; Ti 12.01 2.67 12.33; Ti 1.30 3.99 12.39; Ti 4.00 5.32 12.36; Ti 6.69 6.66 12.38; Ti 9.35 8.02 12.35; Ti 5.34 2.68 12.37; Ti 8.04 4.01 12.37; Ti 10.72 5.37 12.40"}, "notes_on_the_results": {"doubts": ["The program warned of the cell with 2 molecules (density in vacuum).", "The program warned of the cell with 3 molecules (density in vacuum).", "The program warned of the cell with 4 molecules (density in vacuum).", "The program warned of the cell with 6 molecules (density in vacuum).", "The program warned of the cell with 7 molecules (density in vacuum).", "The program warned of the cell with 8 molecules (density in vacuum).", "The program warned of the cell with 9 molecules (density in vacuum).", "The program warned of the cell with 10 molecules (density in vacuum).", "The program warned of the cell with 11 molecules (density in vacuum).", "The program warned of the layer with a hole (density in vacuum)."]}, "run_times": ["search for a layer's packing with the learned potential PET-MAD and D3(BJ), 11 runs (174 to 314 atoms): 311 to 2,265 s each on 32 vCPUs (Intel Xeon).", "r²SCAN+rVV10 relaxation, with the learned potential PET-MAD choosing the steps, 2 runs (160 atoms): 127 to 333 s each on 16 vCPUs (AMD EPYC, Intel Xeon).", "r²SCAN+rVV10 single point, with a search for lower electronic states, 8 runs (160 to 258 atoms): 1,222 to 7,141 s each on 16 vCPUs (AMD EPYC, Intel Xeon).", "anneals by molecular dynamics, and relaxations with a learned potential, and not DFT, 10 runs (174 to 314 atoms): 148 to 189 s each on one shared H100.", "r²SCAN+rVV10 start of a relaxation, with the learned potential PET-MAD choosing the steps, 30 runs (174 to 258 atoms): 232 to 1,976 s each on 16 vCPUs (AMD EPYC, Intel Xeon).", "r²SCAN+rVV10 start of a relaxation, with the learned potential PET-MAD choosing the steps, 20 runs (272 to 314 atoms): 146 to 1,068 s each on 32 vCPUs (AMD EPYC, Intel Xeon).", "r²SCAN+rVV10 single point, with a search for lower electronic states, 8 runs (160 to 314 atoms): 793 to 2,631 s each on 32 vCPUs (AMD EPYC, Intel Xeon).", "r²SCAN+rVV10 relaxation of a molecule in the DFT code, with the learned potential PET-MAD choosing the steps, 2 runs (2 to 15 atoms): 11 to 28 s each on 8 vCPUs (AMD EPYC).", "r²SCAN+rVV10 single point of a molecule in the DFT code, with a search for lower electronic states, 2 runs (2 to 15 atoms): 20 to 41 s each on 8 vCPUs (AMD EPYC).", "search for a layer's weakest molecule with the learned potential PET-MAD and D3(BJ) (300 atoms): 356 s on 16 vCPUs (AMD EPYC).", "r²SCAN+rVV10 relaxation, with the learned potential PET-MAD choosing the steps (286 atoms): 469 s on 32 vCPUs (AMD EPYC).", "rev-vdW-DF2 single point, with a search for lower electronic states, 7 runs (160 to 258 atoms): 339 to 2,302 s each on 16 vCPUs (AMD EPYC, Intel Xeon).", "optB88-vdW single point, with a search for lower electronic states, 7 runs (160 to 258 atoms): 344 to 2,543 s each on 16 vCPUs (AMD EPYC, Intel Xeon).", "RPBE single point, with a search for lower electronic states, 7 runs (160 to 258 atoms): 500 to 2,119 s each on 16 vCPUs (AMD EPYC, Intel Xeon).", "rev-vdW-DF2 single point, with a search for lower electronic states, 5 runs (272 to 314 atoms): 237 to 835 s each on 32 vCPUs (AMD EPYC, Intel Xeon).", "optB88-vdW single point, with a search for lower electronic states, 5 runs (272 to 314 atoms): 318 to 482 s each on 32 vCPUs (AMD EPYC, Intel Xeon).", "RPBE single point, with a search for lower electronic states, 5 runs (272 to 314 atoms): 335 to 1,127 s each on 32 vCPUs (AMD EPYC, Intel Xeon).", "rev-vdW-DF2 single point of a molecule in the DFT code, with a search for lower electronic states, 2 runs (2 to 15 atoms): 18 to 83 s each on 8 vCPUs (AMD EPYC, Intel Xeon).", "optB88-vdW single point of a molecule in the DFT code, with a search for lower electronic states, 2 runs (2 to 15 atoms): 16 to 86 s each on 8 vCPUs (AMD EPYC, Intel Xeon).", "RPBE single point of a molecule in the DFT code, with a search for lower electronic states, 2 runs (2 to 15 atoms): 9 to 48 s each on 8 vCPUs (AMD EPYC, Intel Xeon)."]}